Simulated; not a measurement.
{"formula": "Ba2FePaS5", "space_group": "Cmc2_1", "property": "relaxed structure and formation energy", "method": {"name": "r²SCAN+rVV10", "program": "dft", "known_error": "On compounds of Pa to Cm in our tests, with or without rVV10, it missed over 50 measured formation enthalpies by 0.07 to 0.08 eV per atom and 147 volumes by 2.2% on average. Its competing phases and elements may have used any of our builds. Put on one zero, their energies agreed within 0.13 meV per atom in nine of ten, but about one magnetic run in fifty ended in another state."}, "notes": ["A learned potential took the relaxation's first steps, and DFT finished it. No distortion of lower symmetry was looked for, except any that an order of spins or orbitals brings, so the crystal may be unstable against one.", "The values with spin–orbit coupling rest on a further run, with no atom moved and the spins started along c. All the others leave it out. With Pa to Cm we haven't tested the coupling's effect on the formation energy against measurement, and it can differ much between functionals and between programs.", "The hull is built from a list of measured and predicted phases of these elements, in the same method. Most of those were relaxed by a learned potential and then loosely by DFT, which in a few left the potential's cell as it was.", "In our tests the cohesive energies of 22 transition metals missed by 0.4 eV per atom on average, and a compound carries its elements' errors in proportion.", "In our tests the cohesive energies of Th to Cm missed by up to 1 eV per atom.", "A label such as Ba1 counts that element's sites, in the structure's order.", "Our list of phases has no other structure of this formula, so none was compared.", "Few compounds of Pa have been made, so a missing competing phase is likelier than usual.", "Protactinium has no stable isotope, so this crystal is radioactive.", "Its gap is called direct or indirect in the zone of the magnetic cell, which is twice as large as the crystal's primitive cell and folds its bands.", "Without a U, the gap in r²SCAN+rVV10 of a compound with moments on an open d shell can be several times too narrow.", "r²SCAN+rVV10 can choose the wrong magnetic order, or give one to a crystal that really has none.", "r²SCAN puts the magnetic metals Cr, Fe and Co too low in energy beside many of their compounds, so this crystal's energy above the hull may be too high."], "caution": "Some of these results are doubtful; see the notes after them.", "structure": {"cell": {"a": 4.078, "b": 17.461, "c": 12.866}, "sites": [["Ba", "4a", 0, 0.117, 0], ["Ba", "4a", 0, 0.1208, 0.355], ["Fe", "4a", 0, 0.4389, 0.251], ["Pa", "4a", 0, 0.188, 0.6718], ["S", "4a", 0, 0.0359, 0.6676], ["S", "4a", 0, 0.3032, 0.0306], ["S", "4a", 0, 0.3096, 0.3142], ["S", "4a", 0, 0.3389, 0.6771], ["S", "4a", 0, 0.4973, 0.41]], "relaxed_in": "r²SCAN+rVV10", "before_relaxation": {"source": "a calculated one from the Alexandria database", "space_group": "Cmc2_1", "cell": {"a": 4.114, "b": 17.655, "c": 13.029}, "sites": [["Ba", "4a", 0, 0.1177, 0], ["Ba", "4a", 0, 0.1192, 0.3542], ["Fe", "4a", 0, 0.4364, 0.2516], ["Pa", "4a", 0, 0.1885, 0.6725], ["S", "4a", 0, 0.0379, 0.6699], ["S", "4a", 0, 0.3045, 0.033], ["S", "4a", 0, 0.3092, 0.3119], ["S", "4a", 0, 0.3382, 0.6769], ["S", "4a", 0, 0.4952, 0.4079]]}}, "values": {"formation_energy_eV_per_atom": -1.911, "energy_above_hull_meV_per_atom": 29, "cohesive_energy_eV_per_atom": 5.42, "band_gap_eV": 0.44, "gap_is_direct": true, "least_direct_gap_eV": 0.44, "density_g_per_cm3": 5.23, "volume_Å3_per_atom": 25.45, "magnetic_order": "antiferromagnetic", "kind_of_order_is_decided_in_this_method": true, "net_moment_μB_per_formula_unit": 0.0, "formation_energy_with_spin_orbit_eV_per_atom": -1.916, "band_gap_with_spin_orbit_eV": 0.4, "dimensions_of_bonding": 3, "is_polar": true, "nearest_neighbours_Å": {"Fe–S": 2.29, "Pa–S": 2.64, "Ba–S": 3.05}, "neighbours": {"Ba1 and Ba2": "8 S at 3.05 to 3.65 Å [more S from 4.29 Å]", "Fe": "4 S (1 at 2.29, 2 at 2.35 and 1 at 2.40 Å) and 2 Pa at 3.18 Å [FeS₄ tetrahedron, angles 97 to 121°]", "Pa": "6 S (1 at 2.64, 1 at 2.66 and 4 at 2.74 Å) and 2 Fe at 3.18 Å [PaS₆ octahedron, angles 84 to 96°]", "S1": "2 Fe at 2.35 Å (121° apart), 1 Pa at 2.66 Å and 2 Ba at 3.43 and 3.65 Å", "S2": "2 Pa at 2.74 Å (96° apart) and 3 Ba (1 at 3.28 and 2 at 3.32 Å)", "S3": "1 Fe at 2.40 Å, 2 Pa at 2.74 Å and 3 Ba (1 at 3.34 and 2 at 3.39 Å)", "S4": "1 Pa at 2.64 Å and 4 Ba at 3.15 Å", "S5": "1 Fe at 2.29 Å and 4 Ba (2 at 3.05 and 2 at 3.08 Å)"}, "shortest_distances_of_other_pairs_Å": {"Ba–Fe": 3.92}, "lowest_mixture_of_other_formulas": [{"formula": "Ba5Pa3S12", "space_group": "P-62m", "share_of_atoms": 0.741, "formation_energy_eV_per_atom": -2.245, "structure_is_by_analogy": true}, {"formula": "BaFe2S3", "space_group": "Amm2", "share_of_atoms": 0.222, "formation_energy_eV_per_atom": -1.242, "structure_is_from": "the Materials Project"}, {"formula": "Fe", "share_of_atoms": 0.037}], "energy_above_that_mixture_meV_per_atom": 29}, "notes_on_the_results": {"notes": ["Through its 8 S, Ba1 shares faces with 3 Ba, edges with 3 Ba, 2 Fe and 3 Pa, and corners with 4 Ba, 2 Fe and 3 Pa. Through its 8 S, Ba2 shares faces with 3 Ba, edges with 3 Ba, 2 Fe and 3 Pa, and corners with 4 Ba, 1 Fe and 3 Pa. Through its 4 S, Fe shares edges with 4 Ba and 2 Pa, and corners with 3 Ba and 2 Fe (Fe–S–Fe 121°). Through its 6 S, Pa shares edges with 6 Ba, 2 Fe and 2 Pa, and corners with 6 Ba.", "The formation energy is relative to bcc Ba, ferromagnetic bcc Fe, tetragonal Pa and orthorhombic S₈.", "Spin–orbit coupling changes the gap by at most a third, and on average narrows the direct gaps by under a third of the least one, so the bands are taken not to be inverted by it. Its band edges weren't searched for again with spin–orbit coupling, so its gap with that may be too wide."]}, "run_times": {"relaxation_and_ground_state": ["The learned potential PET-OMat, first guess at the structure, which DFT may not use (18 atoms): 9 s on 4 vCPUs (AMD EPYC).", "r²SCAN+rVV10 single point (18 atoms, 24 k-points, spin-polarised): 3.0 min on 4 vCPUs (Intel Xeon).", "r²SCAN+rVV10 relaxation, 2 runs (spin-polarised): 66 s (18 atoms, 81 k-points, 7 steps) and 69 s (36 atoms, 24 k-points, 5 steps) on 16 vCPUs (Intel Xeon).", "r²SCAN+rVV10 single point, 21 runs: from 13 s (18 atoms, 81 k-points, light settings) to 2.2 min (36 atoms, 40 k-points, spin-polarised, light settings) on 16 vCPUs (Intel Xeon), summing to 17 min.", "r²SCAN+rVV10 single point with band energies, 4 runs (36 atoms, spin-polarised): from 48 s (12 k-points, bands at 13 k-points) to 4.2 min (48 k-points, bands at 80 k-points) on 16 vCPUs (Intel Xeon), summing to 8.2 min.", "r²SCAN+rVV10+SOC single point with band energies (36 atoms, 12 k-points, bands at 13 k-points): 2.5 min on 16 vCPUs (Intel Xeon).", "Together these used 8.1 vCPU-hours."]}}